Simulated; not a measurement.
{"formula": "La2MnPt3Ga4", "space_group": "P-4m2", "property": "relaxed structure and formation energy", "method": {"name": "r²SCAN", "program": "dft", "known_error": "On magnetic metals in our tests, it missed measured formation enthalpies by 0.08 eV per atom and volumes by 2% on average. Its competing phases and elements may have used any of our builds. Put on one zero, their energies agreed within 0.13 meV per atom in nine of ten, but about one magnetic run in fifty ended in another state."}, "notes": ["A learned potential took the relaxation's first steps, and DFT finished it. No distortion of lower symmetry was looked for, except any that an order of spins or orbitals brings, so the crystal may be unstable against one.", "The values with spin–orbit coupling rest on a further run, with no atom moved and the spins started along c. All the others leave it out.", "The hull is built from a list of measured and predicted phases of these elements, in the same method. Most of those were relaxed by a learned potential and then loosely by DFT, which in a few left the potential's cell as it was.", "In our tests the cohesive energies of 22 transition metals missed by 0.4 eV per atom on average, and a compound carries its elements' errors in proportion.", "The states at the Fermi level are averaged over about 0.1 eV.", "A label such as Pt1 counts that element's sites, in the structure's order.", "Our list of phases has no other structure of this formula, so none was compared.", "r²SCAN can give a metal moments that are too large, or that the real one lacks, and can choose the wrong order."], "structure": {"cell": {"a": 4.274, "c": 10.754}, "sites": [["La", "2g", 0, 0.5, 0.2557], ["Mn", "1a", 0, 0, 0], ["Pt", "1b", 0.5, 0.5, 0], ["Pt", "2g", 0, 0.5, 0.6297], ["Ga", "1c", 0.5, 0.5, 0.5], ["Ga", "1d", 0, 0, 0.5], ["Ga", "2g", 0, 0.5, 0.8645]], "relaxed_in": "r²SCAN", "before_relaxation": {"source": "a calculated one from the Alexandria database", "space_group": "P-4m2", "cell": {"a": 4.284, "c": 10.796}, "sites": [["La", "2g", 0, 0.5, 0.2524], ["Mn", "1a", 0, 0, 0], ["Pt", "1b", 0.5, 0.5, 0], ["Pt", "2g", 0, 0.5, 0.6324], ["Ga", "1c", 0.5, 0.5, 0.5], ["Ga", "1d", 0, 0, 0.5], ["Ga", "2g", 0, 0.5, 0.8684]]}}, "values": {"formation_energy_eV_per_atom": -0.947, "energy_above_hull_meV_per_atom": 23, "cohesive_energy_eV_per_atom": 4.9, "band_gap_eV": 0.0, "states_at_fermi_level_per_eV_per_atom": 0.62, "unenhanced_sommerfeld_coefficient_mJ_per_K2_per_mol_of_atoms": 1.46, "density_g_per_cm3": 10.12, "volume_Å3_per_atom": 19.65, "magnetic_order": "antiferromagnetic", "kind_of_order_is_decided_in_this_method": true, "net_moment_μB_per_formula_unit": 0.0, "formation_energy_with_spin_orbit_eV_per_atom": -0.938, "band_gap_with_spin_orbit_eV": 0.0, "states_at_fermi_level_with_spin_orbit_per_eV_per_atom": 0.59, "dimensions_of_bonding": 3, "is_polar": false, "nearest_neighbours_Å": {"Pt–Ga": 2.53, "Mn–Ga": 2.59, "La–Pt": 3.26}, "neighbours": {"La": "6 Pt (4 at 3.26 and 2 at 3.48 Å), 8 Ga (4 at 3.29 and 4 at 3.39 Å) and 2 Mn at 3.48 Å", "Mn": "4 Ga at 2.59 Å, 4 Pt at 3.02 Å and 4 La at 3.48 Å [distorted cuboctahedron]", "Pt1": "4 Ga at 2.59 Å, 4 Mn at 3.02 Å and 4 La at 3.48 Å [distorted cuboctahedron]", "Pt2": "5 Ga (1 at 2.53 and 4 at 2.55 Å) and 4 La at 3.26 Å", "Ga1 and Ga2": "4 Pt at 2.55 Å, 4 Ga at 3.02 Å and 4 La at 3.39 Å [distorted cuboctahedron]", "Ga3": "3 Pt (1 at 2.53 and 2 at 2.59 Å), 2 Mn at 2.59 Å and 4 La at 3.29 Å"}, "lowest_mixture_of_other_formulas": [{"formula": "La2Pt3Ga5", "space_group": "Ibam", "share_of_atoms": 0.444, "formation_energy_eV_per_atom": -1.019, "structure_is_from": "Alexandria"}, {"formula": "La3Pt4Ga4", "space_group": "Immm", "share_of_atoms": 0.244, "formation_energy_eV_per_atom": -1.119, "structure_is_by_analogy": true}, {"formula": "LaPtGa2", "space_group": "Cmcm", "share_of_atoms": 0.178, "formation_energy_eV_per_atom": -1.013, "structure_is_by_analogy": true}, {"formula": "Mn3Pt", "space_group": "I4/mmm", "share_of_atoms": 0.133, "formation_energy_eV_per_atom": -0.479, "structure_is_by_analogy": true}], "energy_above_that_mixture_meV_per_atom": 23}, "notes_on_the_results": {"notes": ["The formation energy is relative to double hcp La, antiferromagnetic δ-Mn (lower in r²SCAN than its usual form), fcc Pt and α-Ga."]}, "run_times": {"relaxation_and_ground_state": ["The learned potential PET-OMat, first guess at the structure, which DFT may not use (10 atoms): 12 s on 4 vCPUs (AMD EPYC).", "r²SCAN single point, 4 runs (10 atoms, spin-polarised): from 16 s (64 k-points) to 59 s (432 k-points) on 4 vCPUs (AMD EPYC), summing to 2.4 min.", "r²SCAN single point, 9 runs (spin-polarised): from 23 s (20 atoms, 128 k-points, light settings) to 2.3 min (40 atoms, 128 k-points) on 16 vCPUs (AMD EPYC), summing to 7.8 min.", "r²SCAN relaxation, 3 runs (spin-polarised, 5 steps): from 20 s (10 atoms, 196 k-points) to 2.3 min (40 atoms, 50 k-points) on 16 vCPUs (AMD EPYC), summing to 3.6 min.", "r²SCAN single point with band energies (20 atoms, 256 k-points, bands at 135 k-points, spin-polarised): 2.4 min on 16 vCPUs (AMD EPYC).", "r²SCAN single point with density of states (20 atoms, 72 k-points, 576-point k-mesh for the density of states, spin-polarised): 74 s on 16 vCPUs (AMD EPYC).", "r²SCAN+SOC single point with density of states (20 atoms, 72 k-points, 576-point k-mesh for the density of states): 3.5 min on 16 vCPUs (AMD EPYC).", "Together these used 5.1 vCPU-hours."]}}